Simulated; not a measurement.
{"reaction": "GaF3(py) → GaF3 + pyridine", "what": "Loss of py from trifluoro(pyridine)gallium as a neutral molecule, in the gas", "ligands": {"py": "pyridine"}, "about": "Each species is calculated as one uncharged molecule in vacuum, in its lowest form found, whatever its form in a real solid, liquid or vapour. Molecules are chosen to fill series, and some have never been made.", "series": ["Loss of py from MF3(py) as a neutral molecule, in the gas", "Loss of L from GaF3L as a neutral molecule, in the gas", "Loss of py from Ga(py)Z3 as a neutral molecule, in the gas"], "method": {"program": "The DFT code, in Gaussian basis sets, with all electrons and scalar relativity (X2C).", "structures": "Shapes, conformers and spins were searched with the learned potential OrbMol-v2. The lowest few of each spin were then relaxed in PBE0-D3(BJ), which also gave the harmonic vibrations. That used x2c-TZVPPall on C and H, and the energies' basis on other atoms.", "energies": "Single points on those structures, each with a search for lower electronic states, in x2c-TZVPPall (quadruple zeta from K on) with added diffuse functions, and with no counterpoise correction. Open shells are unrestricted, and so is a singlet where that lowers it. Each species has the spin that is lowest in ωB97M-V, which is the main method. ωB97M(2) is a double hybrid.", "CCSD(T)": "On restricted Hartree–Fock orbitals, in x2c-TZVPPall, plus MP2's change on going to x2c-QZVPPall with added diffuse functions. Hf to Hg instead have cc-pwCVTZ-PP and cc-pwCVQZ-PP, with core potentials. The valence is correlated, with any shells just under it, and the rest is frozen. It isn't extrapolated to a complete basis.", "thermal_terms": "An ideal gas at 1 bar, of rigid rotors with PBE0-D3(BJ)'s unscaled harmonic vibrations. The entropy of modes under about 100 cm⁻¹ is damped by Grimme's formula. Only one conformer counts, so entropies and free energies of floppy molecules are rough. All the methods share these terms, and the spin–orbit shift.", "charges_and_bond_orders": "Intrinsic charges and spin populations come from the DFT code's own form of intrinsic atomic orbitals, and bond orders are Wiberg–Mayer indices in similar orbitals.", "spin_orbit_coupling": "Only degenerate radicals' first-order lowering is counted, from their PBE0 orbitals, or for a free atom from the DFT code's built-in PBE atom."}, "check_against_measurements": "On 25 measured binding enthalpies of neutral ligands (mostly CO on transition metals, and amines and ethers on group 13), ωB97M-V is off by a mean of 13 kJ/mol (12%), and misses the marks that were set beforehand. Its changes between like molecules are 52% off, and 23 of the 27 clear ones have the right sign. The other methods' mean errors are PBE0-D3(BJ) 14% (a miss), r²SCAN-D4 17% (a miss), ωB97M(2) 27% (a miss), CCSD(T) 9.9% on 18. CCSD(T)'s leaves out 2 cases with a free Cu atom or opposed spins, withheld by a rule made after this check showed that such values can be far off.", "check_of_the_search": "Of 139 random reactions that were searched again, with 2.5 times the effort and other random starts, 0 of 263 species and 2 of 32 saddles came out over 4 kJ/mol lower. The largest fall in a barrier was 41 kJ/mol (13%). The reaction enthalpies moved by a mean of 0.1 kJ/mol (0.04%). That leaves out 1 whose repeat hadn't ended.", "products_less_reactants": {"enthalpy_at_298_K_kJ_per_mol": {"ωB97M-V": 166.5, "PBE0-D3(BJ)": 165.5, "r²SCAN-D4": 170.6, "ωB97M(2)": 168.7, "CCSD(T)": 171.5}, "agreement": "The 5 values agree on its sign. They span 6 kJ/mol, or 4% of ωB97M-V's.", "its_parts_kJ_per_mol": {"ωB97M-V electronic energy": 174.0, "spin–orbit shift": 0.0, "PBE0-D3(BJ) zero-point energy": -6.7, "heating to 298 K": -0.8}, "PBE0-D3(BJ)_entropy_at_298_K_J_per_mol_K": 156, "ωB97M-V_Gibbs_energy_at_1_bar_kJ_per_mol": {"298 K": 120, "500 K": 86, "700 K": 54}, "D3(BJ)_dispersion's_part_of_PBE0's_value_kJ_per_mol": 10.0}, "the_broken_bond_in_PBE0-D3(BJ)": {"ligand": "py", "distances_Å": {"Ga–N": 2.012}, "bond_order": 0.46, "relaxed_force_constant_N_per_m": 155, "ligand's_intrinsic_charge_e": 0.32, "ligand's_Bader_charge_e": 0.18, "electronic_energy_to_part_the_unrelaxed_fragments_kJ_per_mol": 209, "their_relaxation_afterwards_kJ_per_mol": {"the rest": -33, "the ligand": -3}}, "ceilings_on_the_rate": {"method": "A rough ceiling, as no path was searched: the equilibrium constant, times the rate at which the two products would rejoin if every collision of hard spheres 5 Å across did so, and at most kT/h. A barrier to rejoining, a change of spin or the need to line up makes the real rate lower, perhaps by powers of ten. It's the forward rate alone, in the high-pressure limit, so a small molecule at a reactor's pressure can be far slower, and a surface far faster. The rates aren't checked against measurements, and an error of 10 kJ/mol changes one 8-fold at 300 °C. The methods share their entropies, whose error can be tenfold too, and isn't in the spread.", "200 °C": {"log10_of_the_rate_per_s": {"ωB97M-V": -0.3, "PBE0-D3(BJ)": -0.2, "r²SCAN-D4": -0.7, "ωB97M(2)": -0.5, "CCSD(T)": -0.8}, "spread_across_methods_in_powers_of_ten": 0.7, "in_ωB97M-V": {"set_by": "the products' parting", "ΔH_kJ_per_mol": 164, "log10_of_the_prefactor_of_exp(−ΔH/RT)_per_s": 17.8}}, "300 °C": {"log10_of_the_rate_per_s": {"ωB97M-V": 2.9, "PBE0-D3(BJ)": 3.0, "r²SCAN-D4": 2.5, "ωB97M(2)": 2.7, "CCSD(T)": 2.5}, "spread_across_methods_in_powers_of_ten": 0.5, "in_ωB97M-V": {"set_by": "the products' parting", "ΔH_kJ_per_mol": 162, "log10_of_the_prefactor_of_exp(−ΔH/RT)_per_s": 17.7}}, "400 °C": {"log10_of_the_rate_per_s": {"ωB97M-V": 5.2, "PBE0-D3(BJ)": 5.2, "r²SCAN-D4": 4.8, "ωB97M(2)": 5.0, "CCSD(T)": 4.8}, "spread_across_methods_in_powers_of_ten": 0.5, "in_ωB97M-V": {"set_by": "the products' parting", "ΔH_kJ_per_mol": 161, "log10_of_the_prefactor_of_exp(−ΔH/RT)_per_s": 17.6}}}, "species": [{"species": "GaF3(py)", "name": "trifluoro(pyridine)gallium", "formula": "C5H5F3GaN", "spin": "singlet", "starts_relaxed": {"by the learned potential": 32, "by DFT, until clearly higher": 1}, "in_PBE0-D3(BJ)": {"bonds_to_the_centre": [{"ligand": "F", "count": 3, "distances_Å": {"Ga–F": 1.749}, "bond_order": 0.66, "relaxed_force_constant_N_per_m": 398, "ligand's_intrinsic_charge_e": -0.58}, {"ligand": "py", "count": 1, "distances_Å": {"Ga–N": 2.012}, "bond_order": 0.46, "relaxed_force_constant_N_per_m": 155, "ligand's_intrinsic_charge_e": 0.32}], "angles_degrees": {"F–Ga–F": [114, 115, 119], "F–Ga–N": [100, 105]}, "centre's_charge_e": {"intrinsic": 1.45, "Bader": 2.06}, "dipole_moment_D": 9.03, "highest_filled_level_eV": -9.13, "orbital_gap_eV": 6.56, "zero_point_energy_kJ_per_mol": 257.4, "entropy_at_298_K_J_per_mol_K": 418, "strongest_harmonic_infrared_bands_[cm⁻¹,km/mol]": [[255, 88], [687, 189], [716, 70], [1502, 47], [1686, 48]], "atoms_Å": "Ga 0.000 0.000 0.000; F 1.163 1.073 -0.744; F -0.186 0.205 1.732; F -1.429 -0.305 -0.969; C 1.586 -2.237 0.992; C 2.211 -3.467 0.985; C 2.079 -4.276 -0.133; C 1.322 -3.833 -1.205; C 0.724 -2.591 -1.128; N 0.865 -1.816 -0.050; H 1.635 -1.562 1.837; H 2.788 -3.780 1.844; H 2.559 -5.246 -0.166; H 1.189 -4.437 -2.091; H 0.107 -2.192 -1.923"}}, {"species": "GaF3", "name": "gallium trifluoride", "formula": "F3Ga", "spin": "singlet", "starts_relaxed": {"by the learned potential": 16, "by DFT, until clearly higher": 3}, "in_PBE0-D3(BJ)": {"bonds_to_the_centre": [{"ligand": "F", "count": 3, "distances_Å": {"Ga–F": 1.715}, "bond_order": 0.74, "relaxed_force_constant_N_per_m": 473, "ligand's_intrinsic_charge_e": -0.54}], "angles_degrees": {"F–Ga–F": [120]}, "centre's_charge_e": {"intrinsic": 1.61, "Bader": 2.08}, "dipole_moment_D": 0.01, "highest_filled_level_eV": -11.87, "orbital_gap_eV": 9.35, "zero_point_energy_kJ_per_mol": 16.5, "entropy_at_298_K_J_per_mol_K": 292, "strongest_harmonic_infrared_bands_[cm⁻¹,km/mol]": [[185, 59], [200, 58], [757, 224]], "atoms_Å": "Ga 0.000 0.000 0.000; F 0.340 1.024 -1.333; F 1.216 -0.320 1.166; F -1.557 -0.701 0.165"}}, {"species": "pyridine", "name": "pyridine", "formula": "C5H5N", "smiles": "c1ccncc1", "spin": "singlet"}], "run_times": ["search over shapes, conformers and spins, with the learned potential OrbMol-v2, 3 runs (4 to 15 atoms): 12 to 44 s each on 4 vCPUs (AMD EPYC, Intel Xeon).", "PBE0-D3(BJ) relaxations and vibrations, in the DFT code (15 atoms): 140 s on 8 vCPUs (AMD EPYC).", "single points in four functionals, with PBE0's charges and bond orders, in the DFT code (15 atoms): 98 s on 8 vCPUs (AMD EPYC).", "PBE0-D3(BJ) relaxations and vibrations, in the DFT code, 2 runs (4 to 11 atoms): 23 to 49 s each on 4 vCPUs (AMD EPYC).", "single points in four functionals, with PBE0's charges and bond orders, in the DFT code, 2 runs (4 to 11 atoms): 14 to 44 s each on 4 vCPUs (AMD EPYC).", "CCSD(T) in a triple-zeta basis, and MP2 in a quadruple-zeta one, in the DFT code, 2 runs (11 to 15 atoms): 17 to 385 s each on 16 vCPUs (AMD EPYC).", "CCSD(T) in a triple-zeta basis, and MP2 in a quadruple-zeta one, in the DFT code (4 atoms): 7 s on 8 vCPUs (AMD EPYC).", "PBE0-D3(BJ) single points of the two unrelaxed fragments, in the DFT code (4 atoms): 10 s on 4 vCPUs (AMD EPYC)."]}